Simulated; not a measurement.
{"property": "capture of carriers at a defect's level", "host": "silicon", "formula": "Si", "space_group": "Fd-3m", "defect": "N on a site of Si", "symbol": "N_Si", "level": "(0/-1)", "series": ["Capture at the levels of N_Si in silicon", "Capture at the (0/-1) level of N_Si in silicon, alone and with a neighbouring defect", "Capture at the (0/-1) level of defects on a site of Si in silicon", "Capture at the (0/-1) level of N on a group-IV site, in several hosts"], "method": "Every value is calculated by DFT, and not measured, in our plane-wave PAW DFT code. Each is under its method's name: the screened hybrid HSE06; DD-r²SCAN, which is r²SCAN with a share of 1/ε∞ = 0.089 of unscreened exact exchange; the middle-range hybrid HISS; or plain r²SCAN, whose gap is too narrow. The cell has 216 sites, on r²SCAN's lattice, with a shifted 2×2×2 k-mesh and smooth cutoffs centred on 480 eV (HSE06 and HISS) and 510 eV (DD-r²SCAN and r²SCAN). Each charge's start came from a search of many sites, shapes and spins in r²SCAN and HSE06, on an earlier build. HSE06 relaxed those starts. To find two states that a downhill path joins, one charge's structure is then given the other charge and relaxed. Each method relaxed both states at those spins, and followed each along the line through the minima, with closed shells kept unpolarised. Lower electronic states were searched for at both minima's structures, and not at the other points. The points take a looser SCF tolerance than the default, which moved a test's energy by under 0.2 meV. Where the carrier leaves its orbital on the defect, the difference of the two curves is extended as a straight line. Levels have Kumagai and Oba's correction (Phys. Rev. B 89, 195205), and count from that method's own band edges. Cross-sections follow Alkauskas, Yan and Van de Walle (Phys. Rev. B 90, 075202), on each method's anharmonic curves. All take HSE06's electron–phonon coupling with the bands within 26 meV of the edge, uncorrected for the cell's charge, and a point charge's Sommerfeld factor at HSE06's harmonic mean mass. That analysis is by our own code. There is no spin–orbit coupling, dispersion term, vibrational entropy or narrowing of the gap by vibrations.", "lab_check": {"result": "This kind missed most of the marks that were set before it was compared with measurements. Only its levels passed. The figures are HSE06's, mostly for Si, Ge and GaN, and no gate oxide or silicon nitride was checked.", "levels": "Passed in HSE06 and DD-r²SCAN, and missed in the other two. 55 of 57 were found, and missed by 0.13 eV on average (10% of the gap), and by up to 0.67. DD-r²SCAN's missed by 0.13, HISS's by 0.18 and r²SCAN's by 0.28. Differences within a host missed by 0.14 eV, which is 90% of their mean size, though those over 0.2 eV had the right sign in 93% of pairs. The only three in oxides (Ga₂O₃ and ZnO) were all about 0.4 eV too shallow (34 to 71% of their depth). HSE06's gaps of GaN and AlN are 8% too narrow, and the other hybrids' 5 to 16% too wide. Oxides' gaps may be further off.", "relaxation_energies": "Missed. 20 were too large by 0.17 eV on average (53% of the measured mean), as an offset and not a factor, and the other hybrids' were larger still. In GaN about 0.07 eV of that comes from how the measured ones are defined. Changes within a host were good to 28%, and those over 0.1 eV had the right sign in 96% of pairs. Ten phonon energies were 37% too low, largely as they leave out the ions beyond the cell.", "light": "Missed. All 16 energies were too low, by 0.45 eV on average (17%; DD-r²SCAN's missed by 12% and HISS's by 11%) and by up to 1.3 in ZnO, though changes over 0.2 eV within a host all had the right sign. Ten widths in GaN were within 11% on average, but their order was unreliable.", "cross_sections": "Missed badly. 30 of 44 got a value. The 16 that release under three times their relaxation energy were off by a median factor of 10, and by up to 10⁵. The other 14 were off by a median factor of about 6,000, and by up to 10¹⁰ or more, nearly all too low, as were all 7 at attractive centres.", "barriers": "Missed. The cross-sections' own had a value for only 11, which missed by 0.02 eV on average, or as much as their size. Of the 16 classical barriers on the curves, 8 were under 0.1 eV, and the rest were 0.12 to 2.3 eV. So a high barrier or a small cross-section here doesn't show that the real capture is slow."}, "known_error": "A random sample, of 69 levels of 25 defects, was repeated in HSE06 in a cell about twice as large, at one k-point. In gaps over 2 eV the levels moved by 0.3% of the gap on average, the relaxation energies by 1.5% of their mean and the barriers by 5% of theirs. In narrower gaps those were 1.3%, 7% and 27%, the last mostly in a few cases. Cross-sections typically moved under twofold, but at worst by over 10⁵ (in Ge). By the later, fuller set of those repeats, about one in nine distances between the minima, and one in seven Huang–Rhys factors, moved by 10% or more. Searching 26 crossings in all coordinates changed their barriers by about 20% of their mean, and lowered 5 by over 0.1 eV. In a small cell, VASP's HSE06 repeated 172 sums of the two relaxation energies to 0.3% of their mean in the wider gaps, and to 0.5% in the narrower. In one more it ended in another electronic state, and was 55% higher. A barrier that rests on an extended curve is rough. Searching 61 defects again, with three times the random moves, found a lower state at 7 of their 183 stable charges (4%).", "definitions": "Q is the mass-weighted distance along the straight line from the higher charge's minimum (x = 0) to the lower's (x = 1). A charge's relaxation energy is its energy at the other's structure above its own minimum. Its phonon energy is from the cell's curvature along Q about that minimum, and its Huang–Rhys factor counts the phonons in its relaxation. A barrier on the curves is the least classical energy at which the two states meet, with the carrier at its band's edge. Tunnelling or a crossing off the line can make a real activation energy far lower, and a repulsive centre's field adds to it. Marcus's is (released − λ)²/4λ, for the mean relaxation energy λ, where the two are within twofold. A capture is inverted if it releases more than the final charge's relaxation energy. Light's energies are vertical ones, between the level and that band's edge. They're given where they lie in the gap and both charges keep the carrier on the defect, and don't show that it glows. A width is at half height, for a Gaussian. It takes one vibration along the line for all those in the cell, and so is narrower than they would give wherever soft and stiff ones both take part. A cross-section is for direct capture by many phonons alone, into one final structure, and is the coefficient over √(3kT/m), with the density-of-states mass. It leaves out capture through excited or hydrogen-like states, other vibrations, Auger capture and light, so a real one can be far larger. The carrier is taken to be in its band, though many oxides trap holes by themselves. A host's atom between the sites, with an empty site beside it, has sometimes just swung aside by about 1 Å, with its bonds whole. A small v is a vacancy.", "band_gap_eV": {"HSE06": 1.14, "DD-r²SCAN": 1.15, "HISS": 1.42, "r²SCAN": 0.77}, "level_above_valence_band_eV": {"HSE06": 0.93, "DD-r²SCAN": 0.93, "HISS": 1.23, "r²SCAN": 0.69}, "distance_between_the_minima_u½Å": {"HSE06": 1.99, "DD-r²SCAN": 1.84, "HISS": 1.89, "r²SCAN": 1.74}, "longest_move_of_an_atom_Å": {"HSE06": 0.27, "DD-r²SCAN": 0.25, "HISS": 0.26, "r²SCAN": 0.23}, "states": [{"charge": 0, "net_spin_μB": 1, "structure_in_HSE06": "One N lies 0.58 Å from a 4-fold site of Si, with 3 Si at 1.84 Å.", "relaxation_energy_eV": {"HSE06": 0.27, "DD-r²SCAN": 0.24, "HISS": 0.29, "r²SCAN": 0.21}, "phonon_energy_meV": {"HSE06": 24, "DD-r²SCAN": 24, "HISS": 25, "r²SCAN": 24}, "Huang_Rhys_factor": {"HSE06": 12.0, "DD-r²SCAN": 10.0, "HISS": 11.0, "r²SCAN": 8.7}}, {"charge": -1, "net_spin_μB": 0, "structure_in_HSE06": "One N lies 0.79 Å from a 4-fold site of Si, with 3 Si at 1.82 Å.", "relaxation_energy_eV": {"HSE06": 0.18, "DD-r²SCAN": 0.16, "HISS": 0.2, "r²SCAN": 0.13}, "phonon_energy_meV": {"HSE06": 21, "DD-r²SCAN": 21, "HISS": 23, "r²SCAN": 20}, "Huang_Rhys_factor": {"HSE06": 8.5, "DD-r²SCAN": 7.4, "HISS": 8.5, "r²SCAN": 6.2}}], "electron_capture": {"reaction": "N_Si(0) + e⁻ → N_Si(-1)", "centre": "neutral", "energy_released_eV": {"HSE06": 0.21, "DD-r²SCAN": 0.21, "HISS": 0.19, "r²SCAN": 0.09}, "barrier_on_the_curves_eV": {"HSE06": 0.0, "DD-r²SCAN": 0.01, "HISS": 0.0, "r²SCAN": 0.01}, "Marcus's_barrier_eV": {"HSE06": 0.0, "DD-r²SCAN": 0.0, "HISS": 0.0, "r²SCAN": 0.01}, "emitted_light_eV": {"DD-r²SCAN": 0.06}, "absorbed_light_that_frees_the_carrier_eV": {"HSE06": 0.49, "DD-r²SCAN": 0.46, "HISS": 0.48, "r²SCAN": 0.29}, "direct_multiphonon_cross_section_at_300_K_cm²": {"HSE06": 5.5e-14, "DD-r²SCAN": 4.9e-14, "HISS": 3.9e-14, "r²SCAN": 2.2e-14}, "its_range_among_the_hybrids_in_decades": 0.1, "in_HSE06": {"coupling_eV_per_u½Å": 0.033, "coupling_taken_at": "N_Si(-1)", "Sommerfeld_factor_at_300_K": 1.0, "coefficient_at_300_K_cm³_per_s": 1.1e-06, "cross_section_cm²": {"150 K": 8.9e-14, "450 K": 4e-14}, "its_activation_energy_near_300_K_eV": -0.02}}, "hole_capture": {"reaction": "N_Si(-1) + h⁺ → N_Si(0)", "centre": "attractive", "energy_released_eV": {"HSE06": 0.93, "DD-r²SCAN": 0.93, "HISS": 1.23, "r²SCAN": 0.69}, "barrier_rests_on_an_extended_curve_in": "HSE06, DD-r²SCAN, HISS and r²SCAN", "barrier_on_the_curves_eV": {"HSE06": 0.33, "DD-r²SCAN": 0.38, "HISS": 0.62, "r²SCAN": 0.23}, "Marcus's_barrier_eV": {"HSE06": 0.54, "DD-r²SCAN": 0.67, "HISS": 1.02, "r²SCAN": 0.41}, "emitted_light_eV": {"HSE06": 0.65, "DD-r²SCAN": 0.69, "HISS": 0.94, "r²SCAN": 0.48}, "its_width_at_0_K_eV": {"HSE06": 0.2, "DD-r²SCAN": 0.2, "HISS": 0.22, "r²SCAN": 0.18}, "absorbed_light_that_frees_the_carrier_eV": {"HSE06": 1.11, "DD-r²SCAN": 1.09}, "doubts_on_the_cross_section": "In HSE06 the capture releases over three times its relaxation energy, where one vibration gives far too little, and other routes usually take over. An attractive centre often captures much faster through its hydrogen-like states.", "direct_multiphonon_cross_section_at_300_K_cm²": {"HSE06": 3.8e-18, "DD-r²SCAN": 9.1e-19, "HISS": 1.8e-21, "r²SCAN": 5.8e-17}, "its_range_among_the_hybrids_in_decades": 3.3, "in_HSE06": {"coupling_eV_per_u½Å": 0.012, "coupling_taken_at": "N_Si(0)", "Sommerfeld_factor_at_300_K": 6.9, "coefficient_at_300_K_cm³_per_s": 5.9e-11, "cross_section_cm²": {"150 K": 8.9e-20, "450 K": 3.3e-17}, "its_activation_energy_near_300_K_eV": 0.15}}, "agreement_between_methods": {"the_level_lies": {"in the gap's upper half": "HSE06, DD-r²SCAN, HISS and r²SCAN"}, "the_lower_barrier_on_the_curves_is": {"the electron's": "HSE06, DD-r²SCAN, HISS and r²SCAN"}, "the_electron's_capture_is": {"inverted": "HSE06 and DD-r²SCAN", "not inverted": "HISS and r²SCAN"}, "the_hole's_capture_is": {"inverted": "HSE06, DD-r²SCAN, HISS and r²SCAN"}, "range_of_λ_among_the_hybrids_as_percent_of_its_mean": 17}, "atoms_in_HSE06": {"orbital_that_takes_the_carrier": "By Löwdin's projections at x = 0.5 and one k-point, which can make like atoms differ, it has 52% on Si4 (mostly p) and 6% on N1 (mostly p), and 12% on the half of the atoms that is furthest from the defect.", "bonds_and_near_distances_that_change_most_Å_from_0_to_-1": ["Si3–N1 1.840 → 1.820", "Si2–N1 1.840 → 1.820", "Si1–N1 1.839 → 1.820", "Si7–Si10 2.350 → 2.339", "Si9–Si6 2.350 → 2.339", "Si8–Si5 2.350 → 2.339"], "columns": "atom | place at x = 0, in Å from the defect's middle | move to x = 1, in Å | moments at x = 0 and 1, in μB", "nearest_atoms": ["N1 | 0.00 0.00 0.00 | -0.12 0.12 0.12 | 0.06 0.00", "Si1 | 1.35 0.88 0.88 | -0.02 0.01 0.01 | 0.02 0.00", "Si2 | -0.88 -1.35 0.88 | -0.01 0.02 0.01 | 0.02 0.00", "Si3 | -0.88 0.88 -1.35 | -0.01 0.01 0.02 | 0.02 0.00", "Si4 | 1.81 -1.81 -1.81 | -0.16 0.16 0.16 | 0.48 0.00", "Si5 | 3.09 -0.36 -3.09 | -0.04 -0.08 0.04 | 0.05 0.00", "Si6 | 0.36 -3.09 -3.09 | 0.08 0.04 0.04 | 0.05 0.00", "Si7 | 3.09 -3.09 -0.36 | -0.03 0.03 -0.08 | 0.05 0.00", "Si8 | 4.45 -1.72 -4.45 | -0.01 0.01 0.01 | 0.03 0.00", "Si9 | 1.72 -4.45 -4.45 | -0.01 0.00 0.00 | 0.03 0.00", "Si10 | 4.45 -4.45 -1.72 | 0.00 0.00 0.01 | 0.03 0.00"]}, "curves_in_HSE06": {"columns": "x | Q in u½Å | the cell's energy in eV above its own minimum, of N_Si(0) | of N_Si(-1). Brackets mark a point that the curve leaves out, as one charge's electrons are changing their state there or before it, and a dash one that wasn't obtained.", "points": ["-3.22 | -6.43 | 2.640 | –", "-2.41 | -4.81 | 1.428 | (1.720)", "-1.54 | -3.07 | 0.583 | 0.941", "-0.72 | -1.43 | 0.133 | 0.470", "0.00 | 0.00 | 0.000 | 0.181", "0.25 | 0.50 | 0.017 | 0.107", "0.50 | 1.00 | 0.068 | 0.050", "0.75 | 1.50 | 0.154 | 0.013", "1.00 | 1.99 | 0.274 | 0.000", "1.83 | 3.65 | 0.915 | 0.166", "2.55 | 5.08 | (1.549) | 0.623", "3.27 | 6.53 | – | 1.407", "4.04 | 8.06 | – | 2.585"]}, "host_crystal": {"primitive_cell_Å": ["0.0000 2.7221 -2.7221", "-2.7221 -2.7221 0.0000", "0.0000 2.7221 2.7221"], "supercell_matrix": [[-3, -6, -3], [-3, 0, 3], [-3, 0, -3]], "nearest_image_Å": 16.3, "means_over_directions_in_HSE06": {"optical_permittivity": 11.22, "static_permittivity": 11.2}, "masses_of_one_band_and_valley_in_HSE06": {"electron": {"density_of_states": 0.32, "harmonic_mean": 0.26}, "hole": {"density_of_states": 0.57, "harmonic_mean": 0.22}}}, "run_times": ["HSE06 relaxation and search for lower electronic states in our DFT code, 3 runs (216 atoms): 45 to 49 s each on one H200.", "HSE06 in our DFT code: both charges' relaxations, the points of both curves, and the searches for lower electronic states (216 atoms): 473 s on one H200.", "HSE06 relaxation of the perfect supercell, and band edges in the primitive cell, in our DFT code (216 atoms): 28 s on one H200.", "HSE06 electron–phonon couplings with the band edges in our DFT code (216 atoms): 458 s on one H200.", "DD-r²SCAN in our DFT code: both charges' relaxations, the points of both curves, and the searches for lower electronic states (216 atoms): 578 s on one H200.", "DD-r²SCAN relaxation of the perfect supercell, and band edges in the primitive cell, in our DFT code (216 atoms): 21 s on one H200.", "HISS in our DFT code: both charges' relaxations, the points of both curves, and the searches for lower electronic states (216 atoms): 502 s on one H100.", "HISS relaxation of the perfect supercell, and band edges in the primitive cell, in our DFT code (216 atoms): 29 s on one H200.", "r²SCAN in our DFT code: both charges' relaxations, the points of both curves, and the searches for lower electronic states (216 atoms): 2,569 s on 32 vCPUs (AMD EPYC).", "r²SCAN relaxation of the perfect supercell, and band edges in the primitive cell, in our DFT code (216 atoms): 48 s on 32 vCPUs (AMD EPYC)."]}